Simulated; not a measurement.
{"formula": "Li2Tl2PuSe4", "space_group": "C2/m", "property": "band gap", "method": {"name": "HSE06, without phonons or spin–orbit coupling", "program": "dft", "known_error": "We have no test on such magnets, and in our tests on four magnetic dioxides of actinides HSE06 missed the measured gap by 0.3 eV on average."}, "notes": ["Whether the gap is direct is judged in the zone of the magnetic cell, which is twice as large as the crystal's primitive cell and folds its bands.", "Spin–orbit coupling, which is left out, splits a partly filled f shell, and may change this gap markedly.", "The remaining notes are on the crystal's structure and ground state.", "A partly filled 5f shell has several states in r²SCAN, and a calculation can end in one that is up to 0.1 eV per atom above the lowest, with another gap and another ranking of the magnetic orders.", "r²SCAN puts the filled 5f levels of plutonium too high and the empty ones too low, so the real gap may be much wider than r²SCAN's.", "r²SCAN+rVV10 can choose the wrong magnetic order, or give one to a crystal that really has none."], "caution": "The crystal's structure or ground state is in some doubt; see the notes after the results.", "structure": {"cell": {"a": 15.254, "b": 4.227, "c": 7.594, "beta": 111.04}, "sites": [["Li", "4i", 0.3175, 0, 0.0119], ["Tl", "4i", 0.1382, 0, 0.56], ["Pu", "2a", 0, 0, 0], ["Se", "4i", 0.1981, 0, 0.182], ["Se", "4i", 0.4856, 0, 0.2379]], "relaxed_in": "r²SCAN+rVV10", "starting_structure": "a calculated one from the Alexandria database"}, "values": {"band_gap_eV": 1.06, "gap_type": "indirect", "least_direct_gap_eV": 1.27, "band_gap_with_spin_orbit_eV": null}, "ground_state": {"method": "r²SCAN+rVV10", "program": "dft", "energy_above_hull_meV_per_atom": 28, "band_gap_eV": 0.39, "band_gap_with_spin_orbit_eV": 0.36, "magnetic_order": "antiferromagnetic"}, "notes_on_the_results": {"notes": ["HSE06 with spin–orbit coupling isn't set up here for magnets. The change that the coupling makes in r²SCAN+rVV10 would leave a gap of 1.03 eV, but what it does to this partly filled shell there needn't hold in HSE06.", "The remaining notes are on the crystal's structure and ground state.", "The ground state's moments on plutonium are the spins alone, without the orbital moments that spin–orbit coupling brings. The real moments on plutonium, and their order, may be quite different, or they may vanish.", "In its magnetic order, a distortion strains the crystal by up to 0.3%, which is averaged out in the structure that is given."]}, "run_times": {"this_property": ["HSE06 single point with band energies (18 atoms, 18 k-points, bands at 6 k-points, spin-polarised): 19 min on 16 vCPUs (AMD EPYC).", "PBEsol+U single point, 2 runs (18 atoms, 8 k-points, spin-polarised): 32 s to 5.0 min each on 4 vCPUs (Intel Xeon).", "PBEsol+U search for the lowest filling of the orbitals (18 atoms, 8 k-points, spin-polarised, light settings): 7.2 min on 4 vCPUs (Intel Xeon).", "HSE06 single point with band energies, with its SCF unconverged, 2 runs (18 atoms, 18 k-points, bands at 6 k-points, spin-polarised): 6.4 to 16 min each on 16 vCPUs (Intel Xeon).", "Together these used 12 vCPU-hours."]}}